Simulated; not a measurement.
{"material": "amorphous Si₃N₄", "defect": "interstitial Ti", "method": "These results are calculated by density functional theory, in the hybrid HSE06 unless a key names another functional. The film is modelled by 6 periodic cells, with no surface, which were chosen from 32 for a low energy, a wide gap and few dangling bonds. First learned NEP potentials quenched them from the melt at about 20 K/ps and a chosen density, with springs against gas molecules, and the learned PET-MAD-S 1.6 annealed those. r²SCAN then aged each by keeping whichever of over 100 local disturbances lowered it, and r²SCAN+rVV10 relaxed it to zero stress. Plain r²SCAN then relaxed its atoms once more. Each site is a random hollow of a cell. The film only relaxes about the defect, and isn't melted or annealed with it, so an impurity that was there during growth may be bonded otherwise. The search can move the defect by a bond or more, and to another place at each charge. Our plane-wave PAW DFT code relaxed each charge at fixed volume and spin, first in r²SCAN (500 eV) from distorted starts and from the neighbouring charges' structures, and then in HSE06 (450 eV) from the best of those, at Γ. Spin–orbit coupling and zero-point motion are left out. Charged cells have Kumagai and Oba's correction, and vertical levels that of Gake et al., both in our own code, with the film's dielectric constants from perturbation theory in r²SCAN, at Γ in one to three of its cells.", "known_error": "In our tests, mostly on vacancies, H and main-group guests in oxides and nitrides, a site's thermodynamic level in HSE06 moved by 0.05 eV in VASP at the same structures (root mean square), by 0.2 in a cell four times as large, and by 0.2 with 60% more starts, which moved a mean of six sites by 0.1. Most hardly moved, and a few by 1 eV or more. Those starts moved HSE06's vertical levels by 0.4 eV, and formation energies in both HSE06 and r²SCAN by 0.2, apart from two sites in Si₃N₄. Where we compared them, HSE06's gaps of such cells lay from about 1.5 eV under measured ones (SiO₂ and AlN) to about 1 over (Nb₂O₅), so whether a level near an edge is in a real film's gap isn't settled.", "check_against_measurements": "We found no measured level of an identified defect in an amorphous nitride. In HSE06, eleven vertical levels in amorphous oxides were 0.9 eV from measured absorption, photoemission and detrapping energies (root mean square), which misses our bar of 0.6, though an absorption also has the attraction that these leave out. The error in a change was 1.2 eV, against 2.1 for predicting none. HSE06's thermodynamic levels in two silicate glasses failed against redox potentials in melts: under 80% of pairs were in order, and changes were worse than predicting none. A melt compensates each charge and these cells don't, and the errors follow the defect's charge, by about 1 eV for each unit.", "definitions": "A level is the Fermi level at which two relaxed charges are equal in energy, whatever barrier lies between them. A vertical level keeps the atoms of its first charge, and has no attraction between electron and hole. Each method's edges are its own highest filled and lowest empty levels of the same cell with nothing added. They can be tail states, and they and the film's own traps can lie on the miscoordinated atoms that a fast quench leaves. U is the level at which a charge gains an electron less that at which it loses one. It is given only at sites where every carrier is on or beside the defect, and the spin on the Ti changes in both steps with no bond between anions made or broken, so its mean needn't be the difference of the mean levels. A carrier counts as spread if under about half of it lies in a sphere of 15 atoms' volume. So small a cell can't hold a shallow, hydrogen-like state. A state with no unpaired electron is spin-restricted. Each method has its own state of each charge, which is the lowest that it found, except that one with a spread carrier has to be 0.7 eV lower to count, and one with a carrier trapped elsewhere 0.5 eV. Charges that weren't tried can be lower, as the film itself can trap further carriers. A bond is any contact within 0.45 Å of the covalent radii's sum that no third atom bridges at over 80°. Formation energies have the Fermi level at the method's own valence edge, and exchange atoms with ω-Ti. They leave out what the glass itself gained, where undoing the defect shows a gain. If the Ti held all the change, its formal valence would be the charge. An atom's spin or share is that in its Voronoi cell.", "charges_tried": ["+3", "+2", "+1", "0"], "charges_left_out_as_too_large_for_the_cell": ["+4"], "site": "5 of 6", "place_angstrom": [0.62, 3.61, 1.11], "the_host_cells_atoms_by_number_of_bonds_in_r2scan": {"N": {"3": 62, "4": 2}, "Si": {"4": 46, "5": 2}}, "structure_before_relaxing_made_from_the_r2scan_host": {"lattice_angstrom": [[10.525, -0.231, 0.111], [-0.231, 10.888, -0.115], [0.111, -0.115, 10.634]], "positions_angstrom": {"N1": [6.14, 2.13, 5.63], "N2": [4.15, 8.65, 9.41], "N3": [0.0, 9.87, 6.11], "N4": [9.1, 1.1, 1.69], "N5": [2.66, 4.14, 2.03], "N6": [0.7, 3.73, 5.88], "N7": [0.6, 5.98, 2.21], "N8": [2.1, 9.37, 7.78], "N9": [10.3, 8.04, 4.06], "N10": [5.44, 8.87, 4.57], "N11": [0.12, 5.37, 7.87], "N12": [2.52, 6.54, 8.42], "N13": [10.25, 6.74, 10.46], "N14": [2.95, 8.1, 3.12], "N15": [2.86, 10.4, 5.28], "N16": [4.92, 2.4, 8.09], "N17": [0.61, 7.28, 6.35], "N18": [9.26, -0.08, 9.71], "N19": [9.66, 2.34, 9.97], "N20": [4.09, 3.38, 10.2], "N21": [3.01, 10.22, 1.38], "N22": [3.93, 6.18, 0.25], "N23": [1.98, 7.76, 0.43], "N24": [7.97, 9.68, 3.12], "N25": [8.22, 8.2, 5.68], "N26": [0.35, 0.19, 3.72], "N27": [6.12, 10.61, 1.55], "N28": [1.26, 1.12, 6.49], "N29": [5.15, 4.62, 6.05], "N30": [10.47, 2.83, 3.38], "N31": [7.03, 5.16, 3.85], "N32": [1.1, 1.26, 0.99], "N33": [8.49, 5.02, 9.68], "N34": [3.44, 2.35, 5.84], "N35": [2.41, 1.85, 3.49], "N36": [1.78, 5.57, 4.56], "N37": [8.13, 8.81, 0.47], "N38": [6.83, 9.54, 8.66], "N39": [6.42, 5.4, 0.99], "N40": [5.69, 7.95, 1.97], "N41": [5.95, 7.3, 7.39], "N42": [8.55, 3.98, 1.61], "N43": [3.24, 7.78, 5.89], "N44": [8.38, 3.35, 5.62], "N45": [6.32, 7.19, 10.03], "N46": [8.67, 6.76, 2.26], "N47": [4.72, 10.14, 7.23], "N48": [7.15, 2.58, 10.06], "N49": [4.84, 0.74, 3.73], "N50": [4.03, 1.66, 1.36], "N51": [7.44, 1.88, 3.26], "N52": [3.21, 0.65, 9.47], "N53": [7.64, 5.71, 6.67], "N54": [7.04, 10.66, 5.75], "N55": [5.97, 4.81, 8.76], "N56": [2.23, 3.36, 8.13], "N57": [9.67, 5.49, 4.77], "N58": [7.55, 1.21, 7.78], "N59": [4.93, 3.42, 3.47], "N60": [4.44, 6.27, 3.86], "N61": [1.66, 4.91, 10.36], "N62": [8.75, 7.65, 8.43], "N63": [0.15, 9.09, 1.59], "N64": [9.34, 1.27, 5.51], "Si65": [6.0, 5.54, 7.22], "Si66": [1.6, 10.38, 6.49], "Si67": [8.34, 9.19, 9.41], "Si68": [9.95, 9.41, 3.14], "Si69": [3.11, 4.68, 0.42], "Si70": [2.07, 8.8, 1.75], "Si71": [3.39, 1.04, 4.69], "Si72": [2.76, 0.76, 0.57], "Si73": [5.68, 3.25, 9.38], "Si74": [6.94, 5.61, 9.91], "Si75": [6.44, 10.62, 7.35], "Si76": [1.4, 4.75, 3.05], "Si77": [4.68, 0.23, 2.08], "Si78": [8.56, 3.54, 10.53], "Si79": [7.62, 5.35, 2.2], "Si80": [7.73, 0.42, 2.46], "Si81": [8.31, 1.43, 9.26], "Si82": [0.03, 0.45, 5.46], "Si83": [3.52, 10.02, 8.53], "Si84": [10.05, 1.04, 0.24], "Si85": [0.92, 6.4, 0.55], "Si86": [4.72, 7.88, 3.34], "Si87": [3.43, 2.38, 8.95], "Si88": [5.4, 6.75, 0.8], "Si89": [5.9, 2.08, 3.99], "Si90": [7.67, 7.37, 7.05], "Si91": [4.92, 2.91, 6.47], "Si92": [7.75, 1.63, 6.09], "Si93": [7.14, 9.31, 4.81], "Si94": [3.21, 7.25, 9.87], "Si95": [9.61, 6.15, 8.97], "Si96": [9.91, 2.84, 5.18], "Si97": [3.59, 2.8, 2.58], "Si98": [9.41, 7.81, 1.01], "Si99": [4.15, 9.3, 5.74], "Si100": [8.1, 4.95, 5.23], "Si101": [0.47, 5.53, 5.91], "Si102": [5.34, 4.91, 4.3], "Si103": [8.87, 2.61, 2.54], "Si104": [2.08, 7.7, 7.17], "Si105": [0.91, 1.52, 2.78], "Si106": [9.96, 6.51, 3.39], "Si107": [2.89, 6.87, 4.43], "Si108": [6.92, 9.07, 1.65], "Si109": [1.61, 4.97, 8.63], "Si110": [10.02, 8.13, 5.72], "Si111": [5.72, 8.21, 8.82], "Si112": [1.89, 2.71, 6.55], "Ti113": [0.62, 3.61, 1.11]}}, "gap_in_hse06_ev": 4.1, "gap_in_r2scan_ev": 3.12, "levels": [{"charges": "+3/+2", "above_valence_edge_in_hse06_ev": 0.29, "below_conduction_edge_in_hse06_ev": 3.81, "above_valence_edge_in_r2scan_ev": -0.24}, {"charges": "+2/+1", "above_valence_edge_in_hse06_ev": 2.57, "below_conduction_edge_in_hse06_ev": 1.54, "above_valence_edge_in_r2scan_ev": 1.71}, {"charges": "+1/0", "above_valence_edge_in_hse06_ev": 2.19, "below_conduction_edge_in_hse06_ev": 1.92, "above_valence_edge_in_r2scan_ev": 1.52}, {"charges": "+2/0", "above_valence_edge_in_hse06_ev": 2.38, "below_conduction_edge_in_hse06_ev": 1.73, "above_valence_edge_in_r2scan_ev": 1.61}], "vertical_levels": [{"from_charge": "+3", "to_charge": "+2", "above_valence_edge_in_hse06_ev": 0.94, "below_conduction_edge_in_hse06_ev": 3.16}, {"from_charge": "+2", "to_charge": "+3", "above_valence_edge_in_hse06_ev": -0.37, "below_conduction_edge_in_hse06_ev": 4.47, "notes_on_hse06": ["Here it lies within the valence band."]}, {"from_charge": "+1", "to_charge": "+2", "above_valence_edge_in_hse06_ev": 0.09, "below_conduction_edge_in_hse06_ev": 4.01}, {"from_charge": "+1", "to_charge": "0", "above_valence_edge_in_hse06_ev": 2.76, "below_conduction_edge_in_hse06_ev": 1.34}, {"from_charge": "0", "to_charge": "+1", "above_valence_edge_in_hse06_ev": 1.61, "below_conduction_edge_in_hse06_ev": 2.5}], "u_by_charge_in_hse06_ev": {"+2": 2.27, "+1": -0.38}, "states_in_hse06": [{"charge": "+3", "unpaired_electrons": 1, "carriers": "on or beside the defect", "lowest_of_the_charges_tried_at_fermi_levels": "below 0.29 eV", "formation_energy_in_r2scan_ev": -1.59, "correction_included_in_hse06_ev": 2.37, "bonds_of_the_added_Ti": "N at 2.11, N at 2.16, N at 2.19, N at 2.22, N at 2.41, N at 2.72 Å", "atoms_with_most_spin": [{"atom": "Ti113", "spin": 0.92}], "other_minima": [{"uncorrected_energy_over_this_in_hse06_ev": 0.56, "unpaired_electrons": 3, "carriers": "some trapped elsewhere in the film"}], "unpaired_electrons_tried_in_either_method": [1, 3], "starts": {"HSE06": 2, "r²SCAN": 16}, "largest_force_ev_per_angstrom": 0.037, "relaxed_positions_of_atoms_that_moved_over_0.15_angstrom": {"N4": [9.0, 0.98, 1.64], "N7": [0.88, 6.02, 2.18], "N9": [10.5, 8.0, 4.13], "N14": [2.74, 8.02, 3.16], "N17": [0.75, 7.38, 6.27], "N30": [10.33, 2.66, 3.29], "N36": [1.78, 5.92, 4.62], "N42": [8.72, 3.93, 1.61], "N43": [3.19, 7.95, 5.95], "N46": [8.83, 6.69, 2.29], "N60": [4.29, 6.03, 3.51], "Si76": [2.57, 5.75, 3.12], "Si85": [1.0, 6.54, 0.48], "Si86": [4.57, 7.73, 3.44], "Si103": [8.75, 2.46, 2.53], "Si104": [2.15, 7.78, 7.32], "Si106": [10.13, 6.42, 3.42], "Si107": [1.96, 7.63, 4.78], "Ti113": [0.6, 4.03, 1.53]}}, {"charge": "+2", "unpaired_electrons": 2, "carriers": "on or beside the defect", "lowest_of_the_charges_tried_at_fermi_levels": "above 0.29 eV and below 2.38 eV", "formation_energy_in_r2scan_ev": -1.84, "correction_included_in_hse06_ev": 1.18, "bonds_of_the_added_Ti": "N at 2.26, N at 2.27, N at 2.29, N at 2.31, N at 2.45, N at 2.62 Å", "atoms_with_most_spin": [{"atom": "Ti113", "spin": 1.7}], "unpaired_electrons_tried_in_either_method": [0, 2], "starts": {"HSE06": 1, "r²SCAN": 14}, "largest_force_ev_per_angstrom": 0.011, "relaxed_positions_of_atoms_that_moved_over_0.15_angstrom": {"N4": [8.99, 0.97, 1.64], "N7": [0.92, 6.05, 2.19], "N9": [10.51, 7.98, 4.13], "N14": [2.75, 8.12, 3.18], "N17": [0.76, 7.38, 6.26], "N30": [10.29, 2.61, 3.34], "N36": [1.79, 5.91, 4.62], "N43": [3.19, 7.96, 5.93], "N46": [8.85, 6.67, 2.28], "N51": [7.35, 1.75, 3.24], "N60": [4.25, 6.03, 3.49], "Si76": [2.52, 5.65, 3.1], "Si85": [1.02, 6.52, 0.5], "Si86": [4.53, 7.74, 3.43], "Si103": [8.75, 2.45, 2.54], "Si104": [2.16, 7.78, 7.3], "Si106": [10.16, 6.39, 3.4], "Si107": [1.97, 7.63, 4.74], "Ti113": [0.56, 3.91, 1.4]}}, {"charge": "+1", "unpaired_electrons": 1, "carriers": "on or beside the defect", "formation_energy_in_r2scan_ev": -0.12, "correction_included_in_hse06_ev": 0.45, "bonds_of_the_added_Ti": "N at 2.19, N at 2.23, N at 2.33, N at 2.33, N at 2.39, N at 2.68 Å", "atoms_with_most_spin": [{"atom": "Ti113", "spin": 1.06}, {"atom": "Si76", "spin": -0.13, "from_the_added_atom_angstrom": 2.3, "bonds": "N at 1.70, N at 1.79, N at 1.79 Å"}], "other_minima": [{"uncorrected_energy_over_this_in_hse06_ev": 0.1, "unpaired_electrons": 3}], "unpaired_electrons_tried_in_either_method": [1, 3], "starts": {"HSE06": 3, "r²SCAN": 17}, "largest_force_ev_per_angstrom": 0.006, "relaxed_positions_of_atoms_that_moved_over_0.15_angstrom": {"N4": [8.92, 0.99, 1.6], "N30": [10.21, 2.54, 3.35], "N36": [1.88, 5.73, 4.73], "N51": [7.3, 1.78, 3.23], "Si76": [1.69, 4.95, 3.23], "Si80": [7.61, 0.32, 2.44], "Si103": [8.7, 2.44, 2.53], "Si107": [2.96, 7.0, 4.56], "Ti113": [0.5, 3.94, 1.57]}}, {"charge": "0", "unpaired_electrons": 2, "carriers": "on or beside the defect", "lowest_of_the_charges_tried_at_fermi_levels": "above 2.38 eV", "formation_energy_in_r2scan_ev": 1.39, "bonds_of_the_added_Ti": "N at 2.28, N at 2.36, N at 2.37, N at 2.43, N at 2.44, N at 2.61 Å", "atoms_with_most_spin": [{"atom": "Ti113", "spin": 1.75}], "unpaired_electrons_tried_in_either_method": [0, 2, 4], "starts": {"HSE06": 1, "r²SCAN": 13}, "largest_force_ev_per_angstrom": 0.039, "relaxed_positions_of_atoms_that_moved_over_0.15_angstrom": {"N4": [8.9, 0.98, 1.59], "N5": [2.84, 4.26, 2.0], "N7": [0.74, 6.09, 2.22], "N27": [6.01, 10.51, 1.56], "N30": [10.15, 2.5, 3.39], "N36": [1.87, 5.73, 4.72], "N51": [7.3, 1.77, 3.23], "Si76": [1.64, 4.87, 3.23], "Si80": [7.61, 0.32, 2.44], "Si103": [8.7, 2.44, 2.52], "Si107": [2.95, 6.99, 4.53], "Ti113": [0.49, 3.85, 1.5]}}]}